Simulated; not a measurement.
{"formula": "KCuS", "space_group": "Pnma", "property": "point defect", "of": {"defect": "Mg on Cu's site"}, "method": {"name": "r²SCAN+rVV10 supercell at one k-point, searched from several starting structures in PBEsol, corrected for its size, and set against HSE06's band edges", "program": "VASP 6.6.1, with our DFT code for the band edges and the permittivity, and pydefect 0.10.1 for the correction"}, "notes": ["Charges from +1 to −1 were calculated, in a supercell of 48 atoms whose images lie 12.1 Å apart. There, at one mean-value k-point, away from Γ, VASP relaxed ten defect structures with PBEsol, and then, with r²SCAN+rVV10, the best at each charge that the defect held. A relaxation stops, often at its first step in the second functional, once it is predicted to gain under 4 meV more in the first or 8 meV in the second, and that gain is counted. One that runs out of steps may have up to 50 meV left. The size correction (after Kumagai and Oba) uses a static permittivity of 5.1 to 6.7 by axis.", "The remaining notes are on the crystal's structure and ground state.", "A real form can lie above another if it is made at high pressure or temperature. DFT can also misrank two forms, as r²SCAN puts rutile above anatase, and hcp Co above bcc.", "r²SCAN+rVV10 puts Cu's and Ag's filled d levels too high, so such a compound's gap is typically 0.6 to 1.1 eV too narrow, and can close."], "caution": "Some of these results are doubtful; see the notes after them.", "values": {"host_band_gap_eV": 2.94, "stable_charges": [1, 0], "transition_levels": [{"charges": "+1/0", "above_valence_band_eV": 1.89, "below_conduction_band_eV": 1.05}], "formation_energy_with_fermi_level_at_valence_band_top_eV": {"+1": 1.05, "0": 2.94, "-1": 5.93}, "formation_energy_with_fermi_level_in_mid_gap_eV": 2.52, "growth_for_these_energies": {"favours_the_defect": "most", "chemical_potentials_from_elements_at_0_K_eV": {"Mg": -2.61, "Cu": 0.0}, "in_equilibrium_with": ["the phases into which the crystal would decompose, in its place", "elemental Cu", "solid K₃CuS₂ (structure by analogy)", "solid K₆MgS₄ from Alexandria"]}, "unpaired_electrons": {"+1": 0, "0": 1}, "capture_of_a_carrier": {"charge_before": 0, "captures": "hole", "zero_phonon_line_eV": 1.89, "relaxation_energy_eV": 0.59, "mean_phonon_energy_meV": 26, "huang_rhys_factor": 23.0, "classical_barrier_to_nonradiative_capture_eV": 0.72, "emission_peak_if_radiative_eV": 1.3, "emission_width_at_300_K_eV": 0.43}}, "structure": {"cell": {"a": 10.629, "b": 5.224, "c": 6.179}, "sites": [["K", "4c", 0.1556, 0.25, 0.4791], ["Cu", "4a", 0, 0, 0], ["S", "4c", 0.4114, 0.25, 0.7278]], "relaxed_in": "r²SCAN+rVV10", "starting_structure": "a calculated one from the Materials Project"}, "ground_state": {"method": "r²SCAN+rVV10", "program": "our DFT code", "energy_above_hull_meV_per_atom": 24, "magnetic_order": "none"}, "notes_on_the_results": {"notes": ["Aligned by the mean electrostatic potential, HSE06's valence-band top lies 0.70 eV below r²SCAN+rVV10's, and its conduction-band bottom 0.34 eV above r²SCAN+rVV10's, whose gap is 1.90 eV with the supercell's settings. Unless it is said below, a deep level stays put while those edges move, so its depth changes by that edge's shift.", "No negative state was found to be stable in the gap (though the crossing (0/−1) lies only 0.05 eV inside the conduction band).", "At a charge of +1, it has 2 S at 2.31 Å and 2 Cu at 2.64 Å, where Cu had 2 S at 2.14 Å and 2 Cu at 2.61 Å. At a charge of 0, with one unpaired electron and 59% of the atoms' spin on one Mg, two S and one K, it has 2 S at 2.40 Å and 2 Cu at 2.72 to 2.78 Å, where Cu had 2 S at 2.14 Å and 2 Cu at 2.61 Å, and lies 0.7 Å off the site.", "These energies put the crystal 24 meV per atom above its competing phases of other formulas, which is within the functional's error, so it is taken as level with them, which narrows the chemical potentials' range or fixes them.", "At a charge of 0 the defect can capture a hole from the valence-band top, which frees 1.89 eV. The atoms then move, by 5.2 amu^½ Å in mass-weighted distance, and give 0.59 eV to phonons, so the emission peaks at 1.30 eV. Of that relaxation, 0.14 eV is the correction for the cell's size, mostly for the ions' polarisation beyond it. The motion and its forces are only those within the cell. By the forces that set off that motion, the phonons' mean energy is 26 meV, and so the Huang–Rhys factor is 23. That makes the band 0.29 eV wide at half its height in the cold, and 0.43 eV at 300 K. The two states' parabolas cross 0.72 eV up, which is the classical barrier to capture without light. Any error in HSE06's gap passes into these energies. Stiff modes rule the phonons' mean energy, so the Huang–Rhys factor is a lower bound. In our tests in GaN, this method's emission peaks were 0.15 to 0.9 eV too low.", "Only the nearest neighbours are listed, so longer bonds may be left out. HSE06 often makes so wide a gap too narrow, by a few tenths of an eV or, in the widest, by over 2 eV, so levels may lie further from one edge or both than is given, and one just inside the true gap may be missed. The edges' error also passes into the formation energies of charged states, and of those with a shallow or localised carrier.", "The remaining notes are on the crystal's structure and ground state.", "Another structure of this formula, one from Alexandria in space group Cmcm, lies 12 meV per atom below the crystal."], "on_the_method": {"known_error": "Twenty donors' levels were 0.15 eV from measured ones on average, but the seven deeper than 0.1 eV were 0.4 off and the worst 1.4; formation energies were 0.5 eV off for Schottky and Frenkel pairs, nearly all in halides, and a like calculation of neutral oxygen vacancies was 0.8 eV off."}}, "run_times": {"this_property": ["Our DFT code, r²SCAN single point, 2 runs (12 atoms): 11 s (36 k-points) and 14 s (108 k-points) on 4 vCPUs (AMD EPYC).", "Our DFT code, r²SCAN single point with band energies (12 atoms, 36 k-points, bands at 67 k-points): 7 s on 16 vCPUs (AMD EPYC).", "Our DFT code, r²SCAN single point with band energies (12 atoms, 36 k-points, bands at 15 k-points): 12 s on 4 vCPUs (AMD EPYC).", "Our DFT code, HSE06 single point with band energies (12 atoms, 32 k-points, bands at 1 k-point): 89 s on 16 vCPUs (AMD EPYC).", "Our DFT code, r²SCAN single point with band energies (12 atoms, 64 k-points, bands at 4 k-points): 13 s on 4 vCPUs (AMD EPYC).", "Our DFT code, r²SCAN DFPT Γ-point phonons, permittivity and Born charges with their ground state (12 atoms, 48 k-points, further k-points of its own for the field's response): 76 s on 16 vCPUs (AMD EPYC).", "pydefect, finite-size charge corrections, 11 runs: 2 to 3 s each on 4 vCPUs, summing to 23 s.", "Its runs, timed or not, include those on the perfect crystal, and any on an element, but not those behind its hull of competing phases."]}}